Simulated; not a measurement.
{"formula": "Bi2OS2", "space_group": "C2/m", "property": "band gap", "method": {"name": "HSE06, without phonons or spin–orbit coupling, but for the values that name the coupling", "program": "dft", "known_error": "In our tests on 56 compounds of Tl, Pb or Bi, HSE06 without spin–orbit coupling missed the measured gap by 0.5 eV on average, and was usually too wide."}, "notes": ["HSE06's band edges were sought on its k-mesh, at points where the ground state's bands lie at or near their edges, and where its own levels pointed to a narrower gap. So a place that symmetry doesn't fix is usually taken from those bands, and is only rough.", "The change that spin–orbit coupling makes to the gap is from HSE06 made self-consistent with it.", "In our tests on 16 gaps under 4 eV, HSE06 with the coupling was 0.2 eV narrower than measured on average, and it can be 1 eV narrower in an ionic crystal.", "Coordinates of k are in the reciprocal axes of the conventional cell."], "caution": "The crystal's structure or ground state is in some doubt; see the notes after the results.", "values": {"band_gap_eV": 2.03, "gap_type": "indirect", "valence_top_at": "zone-boundary point k = (1, 0, −0.5)", "conduction_bottom_at": "near k = (1, 0.2, −0.46)", "least_direct_gap_eV": 2.15, "least_direct_gap_at": "zone-boundary point k = (1, 0, −0.5)", "band_gap_with_spin_orbit_eV": 1.59, "gap_type_with_spin_orbit": "direct, or nearly so", "least_direct_gap_with_spin_orbit_eV": 1.59}, "measured": ["Measured on Bi2OS2 (tetragonal layered, CeOBiS2 type, P4/nmm): band gap 0.99 eV (powder, diffuse reflectance).", "Measured on Bi2S2O (P4/nmm): optical gap 0.99 eV (from a Tauc plot that assumes a direct transition, at an unstated temperature, by diffuse reflectance, on a powder)."], "structure": {"cell": {"a": 10.986, "b": 4.108, "c": 10.546, "beta": 102.08}, "sites": [["Bi", "4i", 0.1119, 0, 0.3828], ["Bi", "4i", 0.198, 0, 0.863], ["O", "4i", 0.2421, 0, 0.0705], ["S", "4i", 0.3476, 0, 0.4097], ["S", "4i", 0.4173, 0, 0.7959]], "relaxed_in": "r²SCAN+rVV10", "starting_structure": "a calculated one from the Alexandria database"}, "ground_state": {"method": "r²SCAN+rVV10", "program": "dft", "energy_above_hull_meV_per_atom": 56, "band_gap_eV": 1.62, "band_gap_with_spin_orbit_eV": 1.2, "magnetic_order": "none"}, "notes_on_the_results": {"notes": ["The remaining notes are on the crystal's structure and ground state.", "The crystal lies 56 meV per atom above another structure of this formula, one from the Materials Project in space group P4/nmm."]}, "run_times": {"this_property": ["HSE06 single point with band energies, 2 runs (10 atoms): 12 s (25 k-points, bands at 3 k-points) and 22 s (60 k-points, bands at 6 k-points) on 16 vCPUs (AMD EPYC).", "HSE06+SOC single point with band energies (10 atoms, 25 k-points, bands at 3 k-points): 98 s on 16 vCPUs (AMD EPYC).", "Together these used 35 vCPU-minutes."]}}